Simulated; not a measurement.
{"formula": "Sc8RhPd2", "space_group": "C2/m", "property": "plasma frequency and Fermi velocity", "method": {"name": "r²SCAN", "program": "The DFT code and BoltzTraP2 26.3.1", "known_error": "In our tests on 28 metals, its plasma frequencies missed the measured ones by 13% in the median and were mostly too high, most of all in the magnets Fe and FeSn, at 1.7 and 2.6 times the measured."}, "notes": ["BoltzTraP2 interpolated the bands from 704 irreducible k-points. The sums over the Fermi surface are at 300 K, without spin–orbit coupling. The plasma frequency is Drude's, unscreened. All electrons are taken to have one mean free path λ, which isn't calculated. Correlations that make electrons heavier are left out."], "values": {"plasma_frequency_eV": 1.69, "rms_fermi_velocity_1e5_m_per_s": 1.59, "resistivity_times_mean_free_path_1e-16_ohm_m2": 30.1, "lowest_plasma_frequency_eV": 1.36, "highest_plasma_frequency_eV": 1.99, "resistivity_times_mean_free_path_along_best_axis_1e-16_ohm_m2": 22.7, "resistivity_times_mean_free_path_along_worst_axis_1e-16_ohm_m2": 41.0}, "structure": {"cell": {"a": 15.891, "b": 4.777, "c": 6.373, "beta": 109.33}, "sites": [["Sc", "4i", 0.0964, 0, 0.4419], ["Sc", "4i", 0.1657, 0, 0.9642], ["Sc", "4i", 0.3042, 0, 0.7035], ["Sc", "4i", 0.4707, 0, 0.2096], ["Rh", "2a", 0, 0, 0], ["Pd", "4i", 0.3182, 0, 0.3049]], "relaxed_in": "r²SCAN", "starting_structure": "a calculated one from the Alexandria database"}, "ground_state": {"method": "r²SCAN", "program": "dft", "energy_above_hull_meV_per_atom": 19, "magnetic_order": "none"}, "notes_on_the_results": {"notes": ["The plasma frequency is 1.99 eV along b, 1.65 at 3° from c and 1.36 at 3° from the normal to the bc plane, with a root mean square of 1.69. On their own k-mesh, these sums have 0.90 states per eV and atom at the Fermi level.", "The resistivity times λ is 22.7 × 10⁻¹⁶ Ω m² along b, 31.9 at 5° from c and 41.0 at 5° from the normal to the bc plane, with a harmonic mean of 30.1."]}, "run_times": {"this_property": ["r²SCAN single point with band energies, 5 runs (11 atoms, 200 k-points): from 15 s (bands at 104 k-points) to 29 s (bands at 320 k-points) on 16 vCPUs (AMD EPYC), summing to 1.9 min.", "BoltzTraP2, band interpolation and Boltzmann transport, 3 runs (11 atoms, 8 bands): from 5 s (104 irreducible k-points) to 8 s (704 irreducible k-points) on 4 vCPUs (Intel Xeon), summing to 19 s.", "Together these used 32 vCPU-minutes."]}}